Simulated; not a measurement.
{"formula": "Sr2ZnPdO5", "space_group": "Cmc2_1", "property": "point defect", "of": {"defect": "O vacancy", "site": ["O", "4a", 0, 0.358, 0.678]}, "method": {"name": "DD-RSH-CAM supercell at one k-point, with the atoms held where r²SCAN left them after a search in PBEsol, and corrected for its size", "program": "VASP 6.6.1, with our DFT code for the band gap and the permittivities, and pydefect 0.10.1 for the correction", "known_error": "Seven anion vacancies' levels were 0.2 eV from measured ones on average."}, "notes": ["Charges from +2 to 0 were calculated, in a supercell of 90 atoms whose images lie 10.3 Å apart. There, at one mean-value k-point, away from Γ, VASP relaxed seven defect structures with PBEsol, and then, with r²SCAN, the best at each charge that the defect held. A relaxation stops, often at its first step in the second functional, once it is predicted to gain under 4 meV more in the first or 8 meV in the second, and that gain is counted. One that runs out of steps may have up to 50 meV left. The size correction (after Kumagai and Oba) uses a static permittivity of 12.5 to 17.6 by axis. Of three sites it is on the one that is lowest at a charge of +2, by 0.05 and 0.17 eV in PBEsol. Its other charges were started only there, and on another site its levels may differ. Of the five sites that O has, only three were calculated.", "VASP then ran DD-RSH-CAM on three of the defect's structures and on the perfect cell, with the atoms held. Those are the states that were stable in r²SCAN or might become so, and the hybrid hasn't tested any other charge. The valence-band top is the perfect cell's highest level, moved by r²SCAN's step from its k-point to the true top, and the gap of 2.9 eV is DD-RSH-CAM's by our DFT code. DD-RSH-CAM's share of exact exchange falls from 100% at short range to 18% at long range, which is the inverse of the crystal's electronic permittivity, and is half way between at 0.3 Å. Where a band edge is made of d levels whose shell isn't full, DD-RSH-CAM's gap can be far too wide: by 1 to 3 eV in the monoxides from MnO to NiO (Liu et al., 2020, J. Phys.: Condens. Matter 32, 015502). In our tests it is 0.7 eV too wide in TiO₂, whose shell is empty, and in LiCoO₂, whose cobalt has no moment, it is 6.5 eV where HSE06 gives 4.2.", "The remaining notes are on the crystal's structure and ground state.", "The gap of an oxide of Zn, Cd, In or tetravalent Sn in r²SCAN is often half the real one."], "caution": "Some of these results are doubtful; see the notes after them.", "values": {"host_band_gap_eV": 2.94, "stable_charges": [2, 1, 0], "further_charges_may_be_stable": true, "transition_levels": [{"charges": "+2/+1", "above_valence_band_eV": 0.15, "below_conduction_band_eV": 2.8}, {"charges": "+1/0", "above_valence_band_eV": 1.64, "below_conduction_band_eV": 1.3}]}, "structure": {"cell": {"a": 3.28, "b": 14.184, "c": 10.296}, "sites": [["Sr", "4a", 0, 0.0998, 0], ["Sr", "4a", 0, 0.1297, 0.3717], ["Zn", "4a", 0, 0.4496, 0.2193], ["Pd", "4a", 0, 0.2174, 0.6521], ["O", "4a", 0, 0.0723, 0.6232], ["O", "4a", 0, 0.2745, 0.0289], ["O", "4a", 0, 0.2989, 0.2735], ["O", "4a", 0, 0.358, 0.678], ["O", "4a", 0, 0.4989, 0.3881]], "relaxed_in": "r²SCAN", "starting_structure": "a calculated one from the Alexandria database"}, "ground_state": {"method": "r²SCAN", "program": "our DFT code", "energy_above_hull_meV_per_atom": 63, "magnetic_order": "none"}, "notes_on_the_results": {"notes": ["As the Fermi level rises through the gap, the defect's charge goes from +2 to +1, then 0. (+2/+1) lies 0.15 eV above the valence-band top and 2.80 eV below the conduction-band bottom. (+1/0) lies 1.64 eV above the valence-band top and 1.30 eV below the conduction-band bottom. No negative state was found to be stable in the gap.", "Counting from the valence-band top, the study from r²SCAN's energies, in HSE06's gap of 1.9 eV, has (+2/+1) at 0.34 eV; (+1/0) at 1.11 eV. That puts (+2/+1) 1.57 eV and (+1/0) 0.81 eV below HSE06's conduction-band bottom.", "At a charge of +2, its nearest Pd (at first 2.01 Å away) moves about 0.1 Å outwards. At a charge of +1, with one unpaired electron and 88% of the atoms' spin on one O and one Pd, its nearest Pd (at first 2.01 Å away) moves about 0.05 Å outwards. At a charge of 0, its nearest Pd (at first 2.01 Å away) moves about 0.15 Å inwards.", "At a charge of +2, DD-RSH-CAM leaves a force of 2.0 eV/Å, net of any in the perfect cell, on an atom, so that state might gain up to some tenths of an eV by relaxing.", "No run was made at a negative charge, since the search stops where PBEsol shows no level of the defect's own for more electrons, so such a state isn't ruled out. That near the valence-band top, and at so high a charge, (+2/+1) may not lie in the gap at all, given the error of the correction for the cell's size."]}, "run_times": {"this_property": ["Our DFT code, r²SCAN DFPT permittivity and Born charges with their ground state (18 atoms, 120 k-points, further k-points of its own for the field's response): 63 s on 16 vCPUs (Intel Xeon).", "Our DFT code, RPA@r²SCAN dielectric matrix at one q-point with its ground state (18 atoms, 3 k-points, 999 empty bands, 150 eV screening cutoff): 30 s on 16 vCPUs (Intel Xeon).", "Our DFT code, DD-RSH-CAM single point (18 atoms, 80 k-points): 4.2 min on 16 vCPUs (Intel Xeon).", "Our DFT code, DD-RSH-CAM's screened stand-in single point with band energies (18 atoms, 80 k-points, bands at 4 k-points): 4.7 min on 16 vCPUs (Intel Xeon).", "Our DFT code, r²SCAN single point (18 atoms, 81 k-points): 49 s on 4 vCPUs (Intel Xeon).", "Our DFT code, HSE06 single point with band energies (18 atoms, 80 k-points, bands at 4 k-points): 2.2 min on 16 vCPUs (AMD EPYC).", "Our DFT code, r²SCAN single point with band energies (18 atoms, 80 k-points, bands at 4 k-points): 23 s on 4 vCPUs (Intel Xeon).", "Our DFT code, r²SCAN DFPT Γ-point phonons, permittivity and Born charges with their ground state (18 atoms, 120 k-points, further k-points of its own for the field's response): 76 s on 16 vCPUs (AMD EPYC).", "pydefect, finite-size charge corrections, 10 runs: 2 to 3 s each on 4 vCPUs (AMD EPYC), summing to 28 s.", "Its runs, timed or not, include those on the perfect crystal, and the semilocal search for the defect's structures."]}}